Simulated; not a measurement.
{"title": "Diffusion of In through hexagonal MoC, by C vacancies", "series": ["Guests in hexagonal MoC, on the C site", "In in conducting carbides, on a non-metal's site"], "method": "Plane-wave PAW DFT in our DFT code, in a neutral periodic cell of the ideal crystal, of fixed size, at 0 K, with no zero-point energy or spin–orbit coupling. The learned potential PET-OMat-S 1.0 proposed starting structures, and gives none of the values. r²SCAN relaxed them with quicker settings: a 2×2×2 k-mesh, a smearing of 0.2 eV, coarser grids, larger cores for a host's late metals, and plane waves that fade out around 390 eV. r²SCAN's energies are single points at those structures, on a 6×6×6 mesh (interpolated from a coarser one) with that cutoff at 450 eV and a search for lower electronic and magnetic states, and are extrapolated from a smearing of 0.1 eV to none. PBEsol, RPBE and optB86b-vdW gave single points on the coarse mesh, with spin only where r²SCAN has moments and with those structures stretched to each one's own lattice, and take r²SCAN's correction for the mesh.", "search": "The potential found 14 forms and tried 94 paths between them. r²SCAN then made 23 relaxations, screened the saddles that could matter by single points, and made 13 climbing-image elastic bands, from bent starts. No saddle's vibrations were calculated. The search allows one vacancy, within 5.1 Å of the guest, and at most one host atom on a wrong site, so it leaves out clusters of vacancies. This is diffusion through the perfect lattice, while in a real film grain boundaries are often much faster.", "definitions": "The migration barrier is the highest saddle of the lowest path found on which the guest can travel without end, over the defect's lowest form. The pair has to travel as a whole, so the vacancy must also get round the guest, or leave it and come back. A binding energy is positive where the two attract. The activation energies are the highest saddle over the lone guest on its site, with and without the cost of making the vacancy, and hold at low temperature while few guests are paired. But where a vacancy costs less than the binding energy, most guests on these sites are paired in equilibrium, so the one with equilibrium vacancies counts from the pair, and equals the migration barrier. Clusters aren't allowed for. A guest that prefers another sort of site has to pay that difference too. A removed host atom goes to a reservoir at either of two limits. Each is where the host meets that pure element (body-centred cubic Mo; diamond) or, if that comes first, where the other element's vacancies cost nothing. Each method has its own limits, which are named as in r²SCAN. These are outer bounds, which ignore antisites, the host's other compounds and any that the guest would form. A relaxation volume is by how much the defect would swell the crystal at a fixed shape (which the bulk modulus also assumes), and directions are on the conventional cell's three axes.", "known_errors": "Against measurements, the main method's activation energies with equilibrium vacancies, taken at a pure element's chemical potential or midway between the two and not at these records' narrower limits, were 51% off on average (2.25 eV, and at worst 101% too high, for Mo in MoSi₂) for 10 cases in TiC, ZrC, NbC, NiAl, MoSi₂, TiSi₂, CoSi₂ and TiN, and 9 were too high. That misses our mark for the values. The other functionals erred alike. The cell's size and the search's limits explain a part. The rest, which wasn't tested, is probably that real samples are off stoichiometry, and diffuse by clusters of defects or along boundaries. So diffusion in a real film may be many decades faster. The barrier wasn't checked apart from the other terms. In tests, a final mesh 1.6 times as dense moved 9 barriers by 0.01 eV on average (0.4% of their size, and 0.03 eV at most), and 21 vacancies' formation energies by 0.03 eV on average (1.4% of their size, and 0.13 eV at most). Cells of twice the size moved 14 barriers by 0.09 eV on average (3.0% of their size, and 0.39 eV at most), and 12 vacancies' formation energies by 0.07 eV on average (2.3% of their size, and 0.29 eV at most). VASP in our DFT code's place moved 7 barriers by 0.01 eV on average (0.3% of their size, and 0.02 eV at most), and 4 vacancies' formation energies by 0.01 eV on average (0.3% of their size, and 0.02 eV at most). The search can miss a lower path or form. Of 53 routes that a test searched again, twice as hard and with other potentials, 4 ended with a saddle or a resting form over 0.1 eV lower, and 2 with one that much higher, by up to 23% of the barrier. Binding energies are less sure in proportion. The denser mesh moved 7 of them by 0.03 eV on average (9% of their size, and 0.06 eV at most), and the larger cells moved 10 by 0.04 eV (10%, and 0.14 eV at most).", "doubts": ["Some of these results are doubtful; see the notes after them."], "host": {"name": "hexagonal MoC", "structure": "WC type", "space_group": "P-6m2 (187)", "r²SCAN lattice constants, Å": [2.912, 2.912, 2.817], "r²SCAN bulk modulus, GPa": 365, "supercell": "128 sites, at least 11.27 Å from their images", "formation energy, eV per atom": {"r²SCAN": -0.21, "PBEsol": -0.23, "RPBE": -0.18, "optB86b-vdW": -0.23}, "r²SCAN mean Bader charges, e": {"Mo": 1.34, "C": -1.34}, "r²SCAN chemical potentials, in eV from the pure elements'": {"Mo-rich": {"Mo": 0.0, "C": -0.43}, "C-rich": {"Mo": -0.43, "C": 0.0}}}, "values": {"migration barrier, eV": {"r²SCAN": 2.62, "PBEsol": 2.57, "RPBE": 2.41, "optB86b-vdW": 2.53}, "vacancy's formation energy, eV": {"against pure C": {"r²SCAN": 2.1, "PBEsol": 2.12, "RPBE": 1.87, "optB86b-vdW": 2.12}, "Mo-rich": {"r²SCAN": 1.68, "PBEsol": 1.67, "RPBE": 1.5, "optB86b-vdW": 1.67}, "C-rich": {"r²SCAN": 2.1, "PBEsol": 2.12, "RPBE": 1.87, "optB86b-vdW": 2.12}}, "activation energy with equilibrium vacancies, eV": {"Mo-rich": {"r²SCAN": 3.81, "PBEsol": 3.76, "RPBE": 3.45, "optB86b-vdW": 3.73}, "C-rich": {"r²SCAN": 4.24, "PBEsol": 4.21, "RPBE": 3.82, "optB86b-vdW": 4.18}}, "binding energy of the lowest pair, eV": {"r²SCAN": 0.48, "PBEsol": 0.48, "RPBE": 0.46, "optB86b-vdW": 0.47}, "activation energy at a fixed concentration of vacancies, eV": {"r²SCAN": 2.13, "PBEsol": 2.09, "RPBE": 1.95, "optB86b-vdW": 2.06}, "r²SCAN binding energy of a pair 5.04 Å apart, partly with the quicker settings, eV": 0.14, "the path's highest hop that moves the guest": {"in which": "the guest moves 2.68 Å", "its top over the lowest pair, eV": {"r²SCAN": 2.0, "PBEsol": 2.06, "RPBE": 1.93, "optB86b-vdW": 2.02}}, "directions": "That barrier is for travel within the (0 0 1) plane or any equivalent. A vacancy that goes further than 5.1 Å from the guest wasn't tried, and might open more directions at that barrier.", "migration barrier in all three dimensions (an upper bound), eV": {"r²SCAN": 4.44, "PBEsol": 4.61, "RPBE": 4.16, "optB86b-vdW": 4.45}, "agreement": "r²SCAN, PBEsol, RPBE and optB86b-vdW put the migration barrier from 2.41 to 2.62 eV, a spread of 8% of r²SCAN's value."}, "rates": {"about": "Each is log₁₀ of a rate in s⁻¹, as ν exp(−E/kT) with that functional's energy. ν is 11 THz, the frequency in a sine-shaped well of the limiting hop's r²SCAN height, length and mass. That leaves out the entropy and the number of equivalent hops, which can add two or more decades, and an error of 0.1 eV is 0.75 decades at 400 °C.", "one pair's passages over the highest saddle": {"100 °C": {"r²SCAN": -22.3, "PBEsol": -21.6, "RPBE": -19.5, "optB86b-vdW": -21.1}, "400 °C": {"r²SCAN": -6.5, "PBEsol": -6.2, "RPBE": -5.0, "optB86b-vdW": -5.9}, "800 °C": {"r²SCAN": 0.8, "PBEsol": 1.0, "RPBE": 1.7, "optB86b-vdW": 1.2}}}, "the lowest form, in r²SCAN": {"form": "The guest is on a site of C, 0.13 Å from its centre. Empty site: C (2.8 Å from the guest).", "guest's nearest atoms' distances, Å": {"Mo": [2.4, 2.4, 2.44, 2.44, 2.45, 2.45], "C": [2.82, 2.83, 2.83, 2.92, 2.94, 3.03, 3.06]}, "guest's Bader charge, e": -0.03, "guest's Bader volume, Å³": 14.2, "guest's moment, μB": 0.0, "relaxation volume, Å³": 17.3, "atoms around the guest (x y z from it, Å)": "Mo -0.02 -1.79 -1.60; Mo -0.02 -1.79 1.60; Mo 1.59 1.05 1.53; Mo 1.59 1.05 -1.53; Mo -1.61 1.06 -1.51; Mo -1.61 1.06 1.51; C -1.42 -2.43 0.00; C -0.01 0.12 -2.82; C -0.01 0.12 2.82; C 2.92 0.13 0.00; C -2.94 0.15 0.00; C 1.47 2.65 0.00; C -1.51 2.66 0.00"}, "the highest saddle, in r²SCAN": {"on a hop in which": "an atom of C moves 2.94 Å", "that atom's nearest atoms' distances, Å": {"Mo": [2.06, 2.06, 2.24, 2.26, 2.57, 2.58], "In": [2.13]}, "guest's nearest atoms' distances, Å": {"C": [2.13], "Mo": [2.36, 2.36, 2.46, 2.46, 2.52, 2.52]}, "guest's Bader charge, e": 0.24, "guest's Bader volume, Å³": 12.8, "guest's moment, μB": 0.0, "relaxation volume, Å³": 19.1, "atoms around the guest (x y z from it, Å)": "C 1.98 -0.78 0.00; Mo -1.49 0.97 -1.55; Mo -1.49 0.97 1.56; Mo 0.24 -1.92 -1.53; Mo 0.24 -1.90 1.54; Mo 1.80 0.87 1.52; Mo 1.82 0.88 -1.50; C -2.79 0.03 0.01; C 0.19 -0.01 -2.82; C -1.22 -2.56 0.01; C 0.19 -0.01 2.83; C -1.33 2.56 0.01; C 1.67 2.48 0.01; Mo -2.72 -1.68 -1.40"}, "path": {"about": "Energies here are r²SCAN's with the quicker settings, over form A, which is the lowest with the final ones. These hops can be repeated without end, and each round advances the guest by 2.52 Å along [1 -1 0] on average.", "forms": {"A": {"energy, eV": 0.0, "form": "The guest is on a site of C, 0.13 Å from its centre. Empty site: C (2.8 Å from the guest)."}, "B": {"energy, eV": 1.56, "form": "The guest is on a site of C, 0.3 Å from its centre. Empty or shared sites: C (2.7 Å from the guest), C (2.7 Å from the guest). An atom of C (3.2 Å from the guest) lies off the sites, 1.5 Å from an atom of C."}}, "hops": [{"from": "A", "to": "B", "in which": "an atom of C moves 1.7 Å", "top, eV": 2.17}, {"from": "B", "to": "A", "in which": "an atom of C moves 1.7 Å", "top, eV": 2.17}, {"from": "A", "to": "A", "in which": "an atom of C moves 2.94 Å", "top, eV": 2.51}, {"from": "A", "to": "A", "in which": "the guest moves 2.68 Å", "top, eV": 1.9}]}, "notes_on_the_results": {"doubts": ["A host atom's hop limits the path, and atoms can take wrong sites well under its top. Cycles with two host atoms on wrong sites weren't tried, so the barrier is an upper bound."]}, "run_times": ["r²SCAN relaxation of the perfect supercell, in our DFT code (128 atoms): 54 s on 16 vCPUs (AMD EPYC).", "r²SCAN single points at the full cutoff, on the fine mesh with a search for lower electronic states, and on the coarse mesh, in our DFT code, 2 runs (127 to 128 atoms): 450 to 509 s each on 16 vCPUs (AMD EPYC).", "single points in PBEsol, RPBE, optB86b-vdW, in our DFT code, 2 runs (127 to 128 atoms): 96 to 125 s each on 8 vCPUs (AMD EPYC).", "relaxations of a reference crystal or molecule in each functional, in our DFT code, 8 runs (1 to 8 atoms): 5 to 18 s each on 8 vCPUs (AMD EPYC).", "a search for forms and paths with the learned potential PET-OMat-S 1.0, which only proposes structures (127 atoms): 972 s on 8 vCPUs (Intel Xeon).", "a stretch of the search for the lowest path, which is many r²SCAN relaxations and elastic bands, in our DFT code (127 atoms): 255 s on one H100.", "r²SCAN single points at the full cutoff, on the fine mesh with a search for lower electronic states, and on the coarse mesh, in our DFT code, 6 runs (127 to 128 atoms): 29 to 55 s each on one H100.", "single points in PBEsol, RPBE, optB86b-vdW, in our DFT code, 2 runs (127 to 128 atoms): 14 to 53 s each on one H100.", "a search for single sites' forms with the learned potential PET-OMat-S 1.0, which only proposes structures, 2 runs (127 to 128 atoms): 48 to 516 s each on 4 vCPUs (AMD EPYC, Intel Xeon).", "r²SCAN relaxations of one site, in our DFT code, 2 runs (127 to 128 atoms): 56 to 78 s each on 8 vCPUs (AMD EPYC, AMD EPYC 9755)."]}